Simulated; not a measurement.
{"formula": "Ta5Cu", "space_group": "Cmmm", "property": "Bader charges", "method": {"name": "r²SCAN, with Bader's analysis of the density", "program": "our DFT code", "known_error": "In our tests on over 100 crystals, our DFT code's and VASP's mean charges of an element differed by 0.01 e in the median, and by about 0.3 e at most, in perchlorates, where our DFT code's match a calculation with all the electrons."}, "notes": ["Sites are numbered by element in the order of the structure's list, and are given only where an element's atoms differ by 0.05 e or more.", "A Bader charge is not an oxidation state: in a salt it's usually smaller, and in an alloy it also counts how the atoms share the space.", "Our own script averages the atoms' charges, and gives any maximum of the density on a bond between two like atoms of a non-metal or metalloid to those atoms.", "Electrons between the atoms, as in an electride, count as an atom's unless the density has a maximum there.", "The values leave out spin–orbit coupling."], "values": {"mean_charges_e": {"Ta": 0.16, "Cu": -0.81}, "charges_of_unlike_sites_e": {"Ta1": 0.3, "Ta2": 0.26, "Ta3": 0.0}, "mean_basin_volumes_Å3": {"Ta": 17.4, "Cu": 15.4}}, "structure": {"cell": {"a": 4.516, "b": 13.342, "c": 3.39}, "sites": [["Ta", "2a", 0, 0, 0], ["Ta", "4i", 0, 0.3365, 0], ["Ta", "4j", 0, 0.1637, 0.5], ["Cu", "2c", 0.5, 0, 0.5]], "relaxed_in": "r²SCAN", "starting_structure": "a calculated one from the Alexandria database"}, "ground_state": {"method": "r²SCAN", "program": "our DFT code", "energy_above_hull_meV_per_atom": 110, "magnetic_order": "none"}, "run_times": {"this_property": ["Our DFT code, r²SCAN single point with Bader charges (6 atoms, 864 k-points): 87 s on 4 vCPUs (Intel Xeon)."]}}